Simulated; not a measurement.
{"formula": "Ba3CoNb2O9", "space_group": "P-3m1", "property": "band gap", "method": {"name": "HSE06, without phonons or spin–orbit coupling", "program": "dft", "known_error": "In our tests on 44 magnetic insulators of 3d metals, HSE06 missed the measured gap, mostly an edge of absorption, by 0.7 eV on average, and was usually too wide."}, "notes": ["Whether the gap is direct is judged in the zone of the magnetic cell, which is twice as large as the crystal's primitive cell and folds its bands.", "Excitations within a partly filled d shell can absorb light far below this gap.", "The remaining notes are on the crystal's structure and ground state.", "r²SCAN+U can choose the wrong magnetic order, or give one to a crystal that really has none."], "structure": {"cell": {"a": 5.784, "c": 7.114}, "sites": [["Ba", "1a", 0, 0, 0], ["Ba", "2d", "1/3", "2/3", 0.3357], ["Co", "1b", 0, 0, 0.5], ["Nb", "2d", "1/3", "2/3", 0.8227], ["O", "3e", 0.5, 0, 0], ["O", "6i", 0.1722, 0.8278, 0.6753]], "relaxed_in": "r²SCAN+U (U = 2.3 eV on Co)", "starting_structure": "a calculated one from the Materials Project"}, "values": {"band_gap_eV": 3.25, "gap_type": "indirect", "least_direct_gap_eV": 3.52, "sizes_of_the_largest_moments_within_atomic_spheres_μB": {"Co": 2.66}}, "measured": ["Measured: ordered moment 1.02 μB (for Co, 0.244 K, neutron powder diffraction).", "Measured: ordered moment 0.97 μB (for Co, 0.24 K, neutron powder diffraction)."], "ground_state": {"method": "r²SCAN+U", "program": "dft", "energy_above_hull_meV_per_atom": 0, "band_gap_eV": 2.52, "magnetic_order": "antiferromagnetic"}, "run_times": {"this_property": ["HSE06 single point with band energies (30 atoms, 24 k-points, bands at 2 k-points, spin-polarised): 20 min on 16 vCPUs (AMD EPYC)."]}}